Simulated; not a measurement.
{"formula": "BaAu3Si2", "space_group": "C2/m", "property": "relaxed structure and formation energy", "method": {"name": "r²SCAN", "program": "our DFT code", "known_error": "On alloys and other crystals with few anions or none in our tests, it missed measured formation enthalpies by 0.05 eV per atom and volumes by 1.5% on average. Its competing phases and elements may have used any of our builds. Put on one zero, their energies agreed within 0.13 meV per atom in nine of ten, but about one magnetic run in fifty ended in another state."}, "notes": ["A learned potential took the relaxation's first steps, and DFT finished it. No distortion of lower symmetry was looked for, except any that an order of spins or orbitals brings, so the crystal may be unstable against one.", "The values with spin–orbit coupling rest on a further run, with no atom moved. All the others leave it out. In our tests on six compounds, our DFT code and VASP differed by 0.01 eV per atom on average in the coupling's effect on the formation energy.", "The hull is built from a list of measured and predicted phases of these elements, in the same method. Most of those were relaxed by a learned potential and then loosely by DFT, which in a few left the potential's cell as it was.", "In our tests the cohesive energies of 22 transition metals missed by 0.4 eV per atom on average, and a compound carries its elements' errors in proportion.", "The states at the Fermi level are averaged over about 0.1 eV.", "A label such as Au1 counts that element's sites, in the structure's order.", "The formation energy is relative to bcc Ba, fcc Au and diamond Si.", "Our list of phases has no other structure of this formula, so none was compared."], "structure": {"cell": {"a": 12.596, "b": 4.705, "c": 4.831, "beta": 109.4}, "sites": [["Ba", "2a", 0, 0, 0], ["Au", "2d", 0, 0.5, 0.5], ["Au", "4i", 0.246, 0, 0.669], ["Si", "4i", 0.3042, 0, 0.2072]], "relaxed_in": "r²SCAN", "before_relaxation": {"source": "a calculated one from the Alexandria database", "space_group": "C2/m", "cell": {"a": 12.547, "b": 4.773, "c": 4.877, "beta": 108.82}, "sites": [["Ba", "2a", 0, 0, 0], ["Au", "2d", 0, 0.5, 0.5], ["Au", "4i", 0.2451, 0, 0.6682], ["Si", "4i", 0.3036, 0, 0.2043]]}}, "values": {"formation_energy_eV_per_atom": -0.493, "energy_above_hull_meV_per_atom": 16, "cohesive_energy_eV_per_atom": 4.1, "band_gap_eV": 0.0, "states_at_fermi_level_per_eV_per_atom": 0.24, "unenhanced_sommerfeld_coefficient_mJ_per_K2_per_mol_of_atoms": 0.56, "density_g_per_cm3": 9.65, "volume_Å3_per_atom": 22.5, "magnetic_order": "none", "formation_energy_with_spin_orbit_eV_per_atom": -0.514, "band_gap_with_spin_orbit_eV": 0.0, "states_at_fermi_level_with_spin_orbit_per_eV_per_atom": 0.24, "dimensions_of_bonding": 3, "is_polar": false, "nearest_neighbours_Å": {"Au–Si": 2.4, "Ba–Au": 3.37}, "neighbours": {"Ba": "12 Au at 3.37 to 3.93 Å and 6 Si (2 at 3.62 and 4 at 3.78 Å) [4 more Si at 4.47 Å]", "Au1": "2 Si at 2.40 Å (180° apart) and 4 Ba at 3.37 Å", "Au2": "4 Si (1 at 2.46, 2 at 2.56 and 1 at 2.57 Å), 2 Au at 2.88 Å and 4 Ba (1 at 3.66, 2 at 3.86 and 1 at 3.93 Å) [3 more Au at 3.56 to 3.76 Å]", "Si": "5 Au at 2.40 to 2.57 Å, 2 Si at 3.10 Å and 3 Ba (1 at 3.62 and 2 at 3.78 Å) [2 more Ba at 4.47 Å]"}, "lowest_mixture_of_other_formulas": [{"formula": "BaAu3Si", "space_group": "P4/nmm", "share_of_atoms": 0.833, "formation_energy_eV_per_atom": -0.612, "structure_is_from": "OQMD"}, {"formula": "Si", "share_of_atoms": 0.167}], "energy_above_that_mixture_meV_per_atom": 16}, "notes_on_the_results": {"notes": ["The relaxed crystal is itself among the listed phases, one from Alexandria.", "No lower state came from starting with parallel spins."]}, "run_times": {"relaxation_and_ground_state": ["The learned potential PET-MAD, first guess at the structure, which DFT may not use (6 atoms): 10 s on 4 vCPUs (Intel Xeon).", "Our DFT code, r²SCAN single point, 5 runs (6 atoms): from 11 s (243 k-points, light settings) to 28 s (750 k-points) on 4 vCPUs (AMD EPYC), summing to 87 s.", "Our DFT code, r²SCAN relaxation (6 atoms, 288 k-points, 6 steps): 15 s on 16 vCPUs (AMD EPYC).", "Our DFT code, r²SCAN single point with band energies (6 atoms, 360 k-points, bands at 468 k-points): 10 s on 16 vCPUs (AMD EPYC).", "Our DFT code, r²SCAN single point with density of states (6 atoms, 147 k-points, 1,176-point k-mesh for the density of states): 9 s on 16 vCPUs (AMD EPYC).", "Our DFT code, r²SCAN+SOC single point with density of states (6 atoms, 147 k-points, 1,176-point k-mesh for the density of states): 27 s on 16 vCPUs (AMD EPYC).", "Together these used 23 vCPU-minutes."]}}